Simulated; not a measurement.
{"formula": "TmNiGa4", "space_group": "Cmcm", "property": "Seebeck coefficient against doping and temperature", "of": {"carriers": "holes"}, "method": {"name": "Boltzmann equation at a constant relaxation time, on r²SCAN's bands with spin–orbit coupling", "program": "VASP 6.6.1 and BoltzTraP2 26.3.1", "known_error": "In our tests on six undoped semimetals at 300 K, it had the wrong sign in four, and missed the measured coefficients by 9 to 177 μV/K. In later tests with our DFT code on ScAs and WSi₂, whose bands overlap by over 1 eV, it had the right signs, and missed their small coefficients by up to 7 μV/K. Our only test on a doped crystal whose bands overlap by over 0.1 eV in r²SCAN was Cu₃SbSe₄, which is really a semiconductor, and there it missed measured coefficients by up to 340 μV/K."}, "notes": ["The bands are VASP's, with its own PAW files, since our DFT code can't give spin–orbit coupling with the PAW files that we made to hold 4f in the core. So their gap without the coupling can differ from the ground state's.", "Each mass is that of one parabolic band with as many holes and the same conductivity or Seebeck coefficient. Those are of the holes alone, and count the undoped crystal's own among them.", "The values without an axis are for grains of all orientations side by side.", "While one sign of carrier conducts, the coefficient depends on how the relaxation time changes with energy, and not on its length. The second set of values has scattering in proportion to the density of states, which in doped crystals missed measurements by more, nearly always falling short, and sometimes had the wrong sign. Among undoped semimetals it had the measured sign in CoSi, NbP, NbAs, TaAs and ScAs, but on r²SCAN's bands not in Fe₂VAl.", "Doping only moves the Fermi level in the static crystal's bands, which is crude at 10²¹ per cm³. Phonon drag and polarons are left out, and whether the crystal can be so doped or so heated isn't calculated.", "The remaining notes are on the crystal's structure and ground state.", "Tm is calculated as trivalent, with its 4f electrons held in the core, so their moment and levels are left out. Its PAW file is pslibrary's, regenerated with an added f projector that was set by agreement with VASP."], "caution": "Some of these results are doubtful; see the notes after them.", "structure": {"cell": {"a": 4.026, "b": 14.965, "c": 6.541}, "sites": [["Tm", "4c", 0, 0.3788, 0.25], ["Ni", "4c", 0, 0.7248, 0.25], ["Ga", "4a", 0, 0, 0], ["Ga", "4c", 0, 0.5695, 0.25], ["Ga", "8f", 0, 0.1848, 0.0516]], "relaxed_in": "r²SCAN", "starting_structure": "a calculated one from the Materials Project"}, "values": {"seebeck_coefficient_microvolt_per_K": null}, "ground_state": {"method": "r²SCAN", "program": "our DFT code", "energy_above_hull_meV_per_atom": 0, "magnetic_order_without_4f_moments": "none"}, "notes_on_the_results": {"notes": ["The interpolation misses further points by about 32 meV and puts a band edge 62 meV beyond every calculated level, which is more than our check allows. So the figures are only a guide, and aren't counted as this crystal's values.", "The undoped crystal's own electrons and holes change the coefficient by 10 μV/K or more up to 10²¹ per cm³ at 300 K, up to 10²¹ at 600 K and up to 10²¹ at 900 K, and the second set's often at heavier doping and lower temperature too. Those values hang on the overlap, and on giving electrons and holes the same relaxation time.", "The bands have an overlap of 2.42 eV, against an overlap of 2.34 eV without spin–orbit coupling. A narrow gap or an overlap can change much with the method, and these results with it. The 4f electrons of Tm are held in the core. That leaves out their moments, which would scatter the carriers, and their levels, which may lie in the gap and trap them.", "Within 0.3 eV of their top, the valence bands have maxima at a point near k = (0.03, 0.2, 0.03) (2 valleys), at Γ (one valley, 0.23 eV lower) and at a point near k = (0, 0, 0.3) (2 valleys, 0.27 eV lower). Here k is in the reciprocal axes of the conventional cell. Valleys with a barrier of under 15 meV between them count as one.", "BoltzTraP2 interpolated the bands from 777 k-points that symmetry leaves distinct, and misses further points in and around the overlap by about 32 meV.", "If the real crystal has a gap, even HSE06 may leave it too narrow or closed, since the structure was relaxed without one, which can move the bonds that set it.", "The undoped values hang on the overlap, and the coefficient above all on the assumption that electrons and holes have the same relaxation time.", "The highest power factor is sought among the dopings of 10¹⁷ to 10²¹ per cm³ that give the coefficient the carriers' own sign, and leave the Fermi level within 0.5 eV of the overlap. At 300, 600 and 900 K it is still rising at one of those limits. At 300, 600 and 900 K its coefficient is under 100 μV/K in size, so the carriers' own conduction of heat would leave a poor thermoelectric."]}, "run_times": {"this_property": ["VASP, r²SCAN single point (12 atoms, 24 k-points, light settings): 5.1 min on 4 vCPUs (AMD EPYC).", "VASP, r²SCAN single point (12 atoms, 240 k-points): 13 min on 16 vCPUs (AMD EPYC).", "VASP, r²SCAN single point with band energies (12 atoms, 240 k-points, bands at 142 k-points): 23 min on 16 vCPUs (AMD EPYC).", "VASP, r²SCAN+SOC single point with band energies, 7 runs (12 atoms, 320 k-points): from 3.2 h (bands at 131 k-points) to 5.5 h (bands at 42 k-points) on 32 vCPUs (AMD EPYC), summing to 29 h.", "BoltzTraP2, band interpolation and Boltzmann transport (12 atoms, 38 bands, 777 irreducible k-points): 38 s on 4 vCPUs (AMD EPYC).", "BoltzTraP2, band interpolation and search for valleys (12 atoms, 38 bands, 777 irreducible k-points): 21 s on 4 vCPUs (AMD EPYC).", "Together these used 945 vCPU-hours."]}}